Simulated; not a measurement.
{"formula": "V2RuRh", "space_group": "C2/m", "property": "magnetic ground state among collinear orders", "method": {"name": "r²SCAN", "program": "dft", "known_error": "On metals of V to Ni other than oxides and halides in our tests, it told rightly whether a magnet has a net moment or is an antiferromagnet in 82 of 96, made strong magnets' net moments 14% too large on average, and gave moments to 13 of 22 that have no magnetic order. Its competing phases and elements may have used any of our builds. Put on one zero, their energies agreed within 0.13 meV per atom in nine of ten, but about one magnetic run in fifty ended in another state."}, "notes": ["The moments are spins alone, and a site's is that within a sphere whose radius is about 0.4 of its atom's shortest bond.", "Plain r²SCAN's moments in the antiferromagnetic metals that we tested were about right where the measured ones are large, but 1 to 2 μB too high where those are about 2 μB or less. Plain r²SCAN also gives moments, small or large, to many metals that have no magnetic order."], "caution": "Some of these results are doubtful; see the notes after them.", "structure": {"cell": {"a": 8.77, "b": 5.661, "c": 4.376, "beta": 97.27}, "sites": [["V", "8j", 0.1073, 0.246, 0.2152], ["Ru", "4i", 0.1407, 0, 0.7224], ["Rh", "4i", 0.3598, 0, 0.2842]], "relaxed_in": "r²SCAN", "starting_structure": "a calculated one from the Alexandria database"}, "values": {"magnetic_order": "antiferromagnetic", "kind_of_order_is_decided_in_this_method": true, "net_moment_μB_per_formula_unit": 0.0, "site_moments_μB": {"V": [0.77, -0.77], "Ru": [0.06, -0.06]}, "list_of_orders": [{"order": "the ground state's order (spins opposed in none of the V–V pairs at 2.48 Å, none at 2.79 Å, none at 2.87 Å, 2/3 at 3.31 Å, all at 4.33 Å, none at 4.35 Å and all at 4.38 Å)", "energy_meV_per_magnetic_atom": -23}, {"order": "spins opposed in none of the V–V pairs at 2.48 Å, none at 2.79 Å, none at 2.87 Å, 2/3 at 3.31 Å, all at 4.33 Å, all at 4.35 Å and 3/7 at 4.38 Å", "energy_meV_per_magnetic_atom": -11.0}, {"order": "spins opposed in none of the V–V pairs at 2.48 Å, none at 2.79 Å, none at 2.87 Å, 2/3 at 3.31 Å, none at 4.33 Å, all at 4.35 Å and 4/7 at 4.38 Å", "energy_meV_per_magnetic_atom": -9.4}, {"order": "spins opposed in none of the V–V pairs at 2.48 Å, none at 2.79 Å, all at 2.87 Å, 2/3 at 3.31 Å, all at 4.33 Å, half at 4.35 Å and 4/7 at 4.38 Å", "energy_meV_per_magnetic_atom": -6.9}, {"order": "parallel spins (0.6 μB on V)", "energy_meV_per_magnetic_atom": 0}, {"order": "spins opposed in all of the V–V pairs at 2.48 Å, none at 2.79 Å, none at 2.87 Å, 1/3 at 3.31 Å, none at 4.33 Å, all at 4.35 Å and 4/7 at 4.38 Å (0.4 μB on V)", "energy_meV_per_magnetic_atom": 71}]}, "ground_state": {"method": "r²SCAN", "program": "dft", "energy_above_hull_meV_per_atom": 5}, "notes_on_the_results": {"notes": ["By their coarse meshes of k-points, the list's energies can be several meV off.", "Spins are parallel out to 2.88 Å, and opposed in 2/3 of the V–V pairs at 3.31 Å and in none at 3.73 Å.", "This is the lowest state found from 19 collinear starts. The list's distances and energies, per V, are from rougher runs with fewer k-points, on the structure relaxed from parallel spins. With the two compared states relaxed and with the full k-points, this state lies 23 meV per V below parallel spins. The list leaves out further states, from +5.3 up."]}}